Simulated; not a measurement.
{"material": "amorphous GeO₂", "defect": "interstitial Li", "method": "These results are calculated by density functional theory, in the hybrid HSE06 unless a key names another functional. The film is modelled by 6 periodic cells, with no surface, which were chosen from 11 for a low energy and a wide gap. First the learned potential PET-MAD-S 1.6 quenched them from the melt at about 60 K/ps, with springs to keep hot anions from pairing. r²SCAN then aged each by keeping whichever of over 100 local disturbances lowered it, and r²SCAN+rVV10 relaxed it to zero stress. Plain r²SCAN then relaxed its atoms once more. Each site is a random hollow of a cell. The film only relaxes about the defect, and isn't melted or annealed with it, so an impurity that was there during growth may be bonded otherwise. The search can move the defect by a bond or more, and to another place at each charge. Our plane-wave PAW DFT code relaxed each charge at fixed volume and spin, first in r²SCAN (500 eV) from distorted starts and from the neighbouring charges' structures, and then in HSE06 (450 eV) from the best of those, at the k-point (¼, ¼, ¼), with Γ too for the band edges. Spin–orbit coupling and zero-point motion are left out. Charged cells have Kumagai and Oba's correction, and vertical levels that of Gake et al., both in our own code, with the film's dielectric constants from perturbation theory in r²SCAN, at Γ in one to three of its cells.", "known_error": "In our tests, mostly on vacancies, H and main-group guests in oxides and nitrides, a site's thermodynamic level in HSE06 moved by 0.05 eV in VASP at the same structures (root mean square), by 0.2 in a cell four times as large, and by 0.2 with 60% more starts, which moved a mean of six sites by 0.1. Most hardly moved, and a few by 1 eV or more. Those starts moved HSE06's vertical levels by 0.4 eV, and formation energies in both HSE06 and r²SCAN by 0.2, apart from two sites in Si₃N₄. Where we compared them, HSE06's gaps of such cells lay from about 1.5 eV under measured ones (SiO₂ and AlN) to about 1 over (Nb₂O₅), so whether a level near an edge is in a real film's gap isn't settled.", "check_against_measurements": "In HSE06, eleven vertical levels in amorphous oxides were 0.9 eV from measured absorption, photoemission and detrapping energies (root mean square), which misses our bar of 0.6, though an absorption also has the attraction that these leave out. The error in a change was 1.2 eV, against 2.1 for predicting none. HSE06's thermodynamic levels in two silicate glasses failed against redox potentials in melts: under 80% of pairs were in order, and changes were worse than predicting none. A melt compensates each charge and these cells don't, and the errors follow the defect's charge, by about 1 eV for each unit.", "definitions": "A level is the Fermi level at which two relaxed charges are equal in energy, whatever barrier lies between them. A vertical level keeps the atoms of its first charge, and has no attraction between electron and hole. Each method's edges are its own highest filled and lowest empty levels of the same cell with nothing added. They can be tail states, and they and the film's own traps can lie on the miscoordinated atoms that a fast quench leaves. U is the level at which a charge gains an electron less that at which it loses one. It is given only at sites where every carrier is on or beside the defect, and the spin on the Li changes in both steps with no bond between anions made or broken, so its mean needn't be the difference of the mean levels. A carrier counts as spread if under about half of it lies in a sphere of 15 atoms' volume. So small a cell can't hold a shallow, hydrogen-like state. A state with no unpaired electron is spin-restricted. Each method has its own state of each charge, which is the lowest that it found, except that one with a spread carrier has to be 0.7 eV lower to count, and one with a carrier trapped elsewhere 0.5 eV. Charges that weren't tried can be lower, as the film itself can trap further carriers. A bond is any contact within 0.45 Å of the covalent radii's sum that no third atom bridges at over 80°. Formation energies have the Fermi level at the method's own valence edge, and exchange atoms with bcc Li. They leave out what the glass itself gained, where undoing the defect shows a gain. If the Li held all the change, its formal valence would be the charge. An atom's spin or share is that in its Voronoi cell.", "charges_tried": ["+1", "0"], "site": "3 of 6", "place_angstrom": [8.4, 10.15, 8.52], "the_host_cells_atoms_by_number_of_bonds_in_r2scan": {"Ge": {"4": 36}, "O": {"2": 72}}, "structure_before_relaxing_made_from_the_r2scan_host": {"lattice_angstrom": [[11.871, 0.337, -0.143], [0.337, 11.503, -0.163], [-0.143, -0.163, 11.832]], "positions_angstrom": {"Ge1": [6.49, 5.72, 2.57], "Ge2": [10.63, 5.95, 10.09], "Ge3": [8.64, 4.11, 6.23], "Ge4": [8.66, 0.97, 2.35], "Ge5": [1.53, 6.76, 9.7], "Ge6": [4.38, 7.47, 6.93], "Ge7": [0.75, 2.35, 8.6], "Ge8": [7.07, 1.89, 9.2], "Ge9": [2.0, 2.02, 1.75], "Ge10": [11.28, 3.76, 1.53], "Ge11": [10.43, 9.79, 6.23], "Ge12": [10.94, 9.11, 3.03], "Ge13": [4.74, 0.14, 9.96], "Ge14": [5.95, 2.52, 6.36], "Ge15": [2.96, 2.74, 10.77], "Ge16": [10.2, 1.43, 7.1], "Ge17": [7.87, 9.61, 2.32], "Ge18": [10.35, 2.69, 4.35], "Ge19": [2.46, -0.08, 8.07], "Ge20": [8.98, 5.79, 0.71], "Ge21": [9.36, 3.16, 10.89], "Ge22": [9.09, 7.11, 7.65], "Ge23": [11.99, 11.28, 1.02], "Ge24": [6.32, 7.17, 9.45], "Ge25": [1.17, 9.81, 10.39], "Ge26": [5.7, 9.36, 11.66], "Ge27": [5.48, 4.32, 10.56], "Ge28": [6.53, 2.87, 1.51], "Ge29": [1.08, 4.96, 7.02], "Ge30": [4.41, 2.28, 3.77], "Ge31": [5.75, 7.99, 4.33], "Ge32": [1.73, 9.08, 6.42], "Ge33": [0.99, 6.77, 4.46], "Ge34": [3.48, 6.62, 2.73], "Ge35": [3.84, 4.47, 5.81], "Ge36": [3.2, 8.12, 0.17], "O37": [11.49, 7.48, 3.33], "O38": [11.06, 1.67, 5.58], "O39": [2.1, 1.61, 7.77], "O40": [6.76, 9.13, 3.55], "O41": [5.52, 8.43, 6.01], "O42": [2.46, 7.19, 1.43], "O43": [9.08, 2.77, 7.31], "O44": [4.82, 8.44, 0.72], "O45": [2.28, 10.72, 6.39], "O46": [10.09, 0.27, 1.73], "O47": [4.38, 3.99, 4.21], "O48": [9.88, 4.24, 5.01], "O49": [7.93, 7.46, 8.9], "O50": [0.08, 3.75, 7.76], "O51": [7.67, 6.58, 1.54], "O52": [3.05, 7.05, 10.5], "O53": [8.33, 4.36, -0.11], "O54": [6.54, 6.42, 4.16], "O55": [0.44, 5.8, 10.69], "O56": [4.79, 3.66, 7.03], "O57": [0.74, 8.33, 9.57], "O58": [7.11, 3.57, 5.57], "O59": [8.68, 1.9, 9.9], "O60": [10.59, 2.71, 0.29], "O61": [4.82, 10.84, 11.33], "O62": [4.43, 10.92, 8.32], "O63": [7.86, 1.84, 1.06], "O64": [2.23, 5.81, 3.68], "O65": [4.19, 7.98, 3.56], "O66": [1.06, 0.57, 1.58], "O67": [0.29, 6.03, 5.89], "O68": [5.19, 6.67, 8.23], "O69": [9.32, 8.48, 6.59], "O70": [6.66, 1.46, 7.54], "O71": [6.44, 0.49, 10.02], "O72": [2.78, 1.84, 3.31], "O73": [0.3, 9.51, 2.17], "O74": [10.33, 5.21, 1.71], "O75": [7.35, 9.62, 0.65], "O76": [1.84, 11.0, 9.33], "O77": [2.95, 8.32, 7.47], "O78": [11.46, 2.91, 3.05], "O79": [10.56, 6.72, 8.52], "O80": [6.13, 5.95, 10.69], "O81": [3.72, 4.3, 10.41], "O82": [9.85, 11.31, 6.92], "O83": [3.98, 1.7, 9.82], "O84": [1.92, 5.91, 8.23], "O85": [11.67, 10.81, 11.13], "O86": [1.7, 8.34, 4.85], "O87": [10.59, 10.02, 4.5], "O88": [3.21, 2.17, 0.51], "O89": [3.9, 6.21, 5.83], "O90": [6.46, 3.53, 9.34], "O91": [1.13, 3.53, 1.41], "O92": [9.57, 6.65, 11.31], "O93": [7.99, 11.25, 2.85], "O94": [11.98, 9.39, 6.93], "O95": [5.69, 3.48, 0.15], "O96": [11.3, 1.53, 8.46], "O97": [8.88, 1.99, 3.73], "O98": [5.07, 1.51, 5.2], "O99": [4.82, 5.72, 2.0], "O100": [5.89, 8.75, 10.04], "O101": [9.41, 8.8, 2.23], "O102": [2.19, 4.01, 6.08], "O103": [1.3, 2.78, 10.2], "O104": [5.44, 1.89, 2.43], "O105": [2.25, 9.48, 11.74], "O106": [10.28, 4.25, 9.87], "O107": [7.13, 4.12, 2.59], "O108": [8.41, 5.7, 6.88], "Li109": [8.4, 10.15, 8.52]}}, "gap_in_hse06_ev": 5.15, "gap_in_r2scan_ev": 3.84, "levels": [{"charges": "+1/0", "above_valence_edge_in_hse06_ev": 4.51, "below_conduction_edge_in_hse06_ev": 0.64, "above_valence_edge_in_r2scan_ev": 3.46, "notes_on_hse06": ["Here the spin changes on the atoms beside the Li, and hardly on the Li itself."]}], "vertical_levels": [{"from_charge": "0", "to_charge": "+1", "above_valence_edge_in_hse06_ev": 2.29, "below_conduction_edge_in_hse06_ev": 2.86}], "states_in_hse06": [{"charge": "+1", "unpaired_electrons": 0, "lowest_of_the_charges_tried_at_fermi_levels": "below 4.51 eV", "formation_energy_in_r2scan_ev": -4.96, "correction_included_in_hse06_ev": 0.38, "bonds_of_the_added_Li": "O at 1.95, O at 2.08, O at 2.17 Å", "unpaired_electrons_tried_in_either_method": [0], "starts": {"HSE06": 1, "r²SCAN": 7}, "largest_force_ev_per_angstrom": 0.015, "relaxed_positions_of_atoms_that_moved_over_0.15_angstrom": {"Ge17": [7.88, 9.79, 2.51], "Ge18": [10.41, 2.85, 4.32], "Ge26": [5.7, 9.41, 11.8], "O40": [6.74, 9.34, 3.71], "O42": [2.46, 7.31, 1.57], "O46": [9.93, 0.18, 1.44], "O49": [7.84, 7.75, 8.68], "O52": [2.95, 6.99, 10.62], "O54": [6.64, 6.56, 4.15], "O66": [0.89, 0.65, 1.71], "O68": [5.06, 6.88, 8.41], "O71": [6.51, 0.21, 9.84], "O74": [10.38, 5.34, 1.54], "O75": [7.25, 9.89, 0.88], "O78": [11.61, 3.29, 3.16], "O80": [6.26, 5.89, 10.6], "O83": [4.16, 1.69, 9.86], "O89": [4.04, 6.2, 5.89], "O90": [6.5, 3.39, 9.45], "O92": [9.38, 6.62, 11.15], "O93": [8.17, 11.41, 3.04], "O95": [5.62, 3.63, 0.27], "O97": [9.07, 2.27, 3.4], "O100": [6.25, 8.8, 10.24], "O108": [8.29, 5.65, 6.99], "Li109": [7.62, 9.82, 9.29]}}, {"charge": "0", "unpaired_electrons": 1, "carriers": "on or beside the defect", "lowest_of_the_charges_tried_at_fermi_levels": "above 4.51 eV", "formation_energy_in_r2scan_ev": -1.5, "bonds_of_the_added_Li": "O at 1.90, O at 1.97, O at 2.03 Å", "atoms_with_most_spin": [{"atom": "Ge22", "spin": 0.49, "from_the_added_atom_angstrom": 2.8, "bonds": "O at 1.80, O at 1.83, O at 1.87, O at 2.02 Å"}, {"atom": "O108", "spin": 0.16, "from_the_added_atom_angstrom": 4.0, "bonds": "Ge at 1.71, Ge at 1.87 Å"}, {"atom": "O69", "spin": 0.15, "from_the_added_atom_angstrom": 1.9, "bonds": "Ge at 1.73, Li at 1.90, Ge at 2.02 Å"}], "unpaired_electrons_tried_in_either_method": [1], "starts": {"HSE06": 1, "r²SCAN": 20}, "largest_force_ev_per_angstrom": 0.006, "relaxed_positions_of_atoms_that_moved_over_0.15_angstrom": {"Ge2": [10.39, 5.87, 9.9], "Ge3": [8.45, 3.85, 6.38], "Ge4": [8.73, 1.06, 2.22], "Ge5": [1.3, 6.8, 9.82], "Ge6": [4.46, 7.61, 7.13], "Ge7": [0.88, 2.31, 8.47], "Ge8": [7.18, 1.62, 9.24], "Ge10": [11.28, 3.98, 1.51], "Ge13": [4.81, -0.09, 9.85], "Ge14": [5.88, 2.25, 6.43], "Ge15": [3.0, 2.56, 10.73], "Ge16": [10.31, 1.4, 6.96], "Ge17": [7.9, 9.85, 2.62], "Ge18": [10.39, 2.99, 4.3], "Ge19": [2.56, -0.1, 7.94], "Ge20": [8.83, 5.78, 0.52], "Ge22": [8.95, 6.82, 7.22], "Ge24": [6.51, 7.16, 9.51], "Ge26": [5.85, 9.2, 11.79], "Ge27": [5.52, 4.14, 10.55], "Ge30": [4.3, 2.31, 3.88], "Ge31": [5.93, 8.07, 4.51], "Ge34": [3.56, 6.78, 2.92], "Ge35": [4.01, 4.49, 6.04], "O38": [11.03, 1.8, 5.4], "O39": [2.29, 1.61, 7.7], "O40": [6.95, 9.34, 3.98], "O41": [5.73, 8.47, 6.22], "O42": [2.51, 7.45, 1.71], "O43": [9.08, 2.56, 7.39], "O44": [4.86, 8.24, 0.64], "O46": [9.87, 0.17, 1.32], "O47": [4.43, 3.99, 4.41], "O48": [9.66, 4.29, 5.2], "O49": [7.66, 7.57, 8.27], "O52": [2.76, 6.87, 10.76], "O53": [8.26, 4.23, -0.08], "O54": [6.74, 6.55, 4.16], "O55": [0.11, 5.88, 10.68], "O56": [4.91, 3.52, 7.17], "O58": [7.12, 3.09, 5.53], "O59": [8.75, 1.71, 10.03], "O60": [10.52, 2.77, 0.47], "O61": [4.8, 10.35, 10.99], "O62": [4.55, 10.88, 8.1], "O63": [7.63, 1.76, 1.06], "O64": [2.36, 5.9, 3.85], "O65": [4.34, 8.08, 3.8], "O66": [0.77, 0.74, 1.89], "O68": [4.95, 7.45, 8.77], "O69": [9.15, 8.7, 6.52], "O70": [6.65, 1.21, 7.6], "O71": [6.53, 0.17, 9.98], "O72": [2.68, 2.0, 3.32], "O73": [0.19, 9.53, 1.99], "O74": [10.35, 5.45, 1.37], "O75": [6.94, 10.09, 1.19], "O76": [2.08, 10.95, 9.27], "O77": [2.91, 8.34, 7.28], "O78": [11.56, 3.65, 3.22], "O79": [10.35, 6.58, 8.33], "O80": [6.24, 5.72, 10.44], "O81": [3.78, 4.08, 10.29], "O82": [9.93, 11.32, 6.76], "O83": [4.08, 1.47, 9.91], "O84": [1.75, 6.04, 8.32], "O85": [11.88, 11.09, 11.04], "O86": [1.64, 8.38, 4.72], "O87": [10.75, 10.01, 4.4], "O88": [3.08, 1.97, 0.48], "O89": [4.42, 6.17, 6.15], "O90": [6.51, 3.2, 9.48], "O92": [9.15, 6.56, 10.95], "O93": [8.3, 11.45, 3.15], "O95": [5.57, 3.63, 0.32], "O96": [11.5, 1.43, 8.23], "O97": [9.2, 2.36, 3.23], "O98": [4.84, 1.39, 5.29], "O99": [4.82, 5.8, 2.2], "O100": [6.87, 8.44, 10.63], "O102": [2.34, 4.19, 6.29], "O103": [1.37, 2.66, 10.1], "O104": [5.35, 1.94, 2.56], "O108": [8.04, 5.19, 7.36], "Li109": [7.41, 9.15, 7.13]}}]}